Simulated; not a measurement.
{"formula": "Sr3MgGeN4", "space_group": "Pnna", "property": "elastic stiffness", "method": {"name": "r²SCAN, from the stresses under strains of about 1% with the atoms relaxed, at 0 K", "program": "dft", "known_error": "In our tests of r²SCAN on semiconductors and insulators without moments, the bulk modulus was typically 6% from the measured one (167 crystals), and the shear modulus 4%, mostly too high (57)."}, "notes": ["The constants are the independent ones, in Voigt's notation, with x along a and y in the plane of a and b.", "The first three moduli are a polycrystal's, as Hill's means of Reuss's and Voigt's bounds, and they give the sound speeds and the Debye temperature. The hydrostatic bulk modulus is a single crystal's, in the limit of zero pressure. The minimum conductivity is Cahill's estimate of what vibrations alone would carry in the same solid fully disordered, at high temperature, and isn't the crystal's.", "An elastically stable crystal can still have unstable vibrations.", "The remaining notes are on the crystal's structure and ground state.", "The gap in r²SCAN is typically 20 to 30% too narrow, by our tests."], "values": {"bulk_modulus_GPa": 80.5, "shear_modulus_GPa": 44.5, "young_modulus_GPa": 113, "poisson_ratio": 0.27, "elastically_stable": true, "elastic_constants_GPa": {"C11": 172, "C12": 44.2, "C13": 56.5, "C22": 183, "C23": 21.2, "C33": 135, "C44": 27.6, "C55": 42.4, "C66": 41.3}, "density_g_per_cm3": 4.68, "hydrostatic_bulk_modulus_GPa": 79.4, "bulk_modulus_bounds_GPa": [79.4, 81.5], "shear_modulus_bounds_GPa": [42.2, 46.8], "universal_anisotropy_index": 0.57, "bulk_over_shear_modulus": 1.81, "young_moduli_along_x_y_z_GPa": [142, 171, 116], "linear_compressibilities_along_x_y_z_per_TPa": [2.93, 4.12, 5.54], "longitudinal_sound_speed_km_per_s": 5.46, "transverse_sound_speed_km_per_s": 3.08, "mean_sound_speed_km_per_s": 3.43, "debye_temperature_K": 402, "minimum_lattice_thermal_conductivity_W_per_m_K": 1.0}, "structure": {"cell": {"a": 5.94, "b": 10.328, "c": 9.613}, "sites": [["Sr", "4c", 0.25, 0, 0.0925], ["Sr", "8e", 0.1127, 0.1532, 0.4094], ["Mg", "4d", 0.6576, 0.25, 0.25], ["Ge", "4c", 0.25, 0, 0.7681], ["N", "8e", 0.0152, 0.0839, 0.6641], ["N", "8e", 0.1175, 0.6364, 0.6284]], "relaxed_in": "r²SCAN", "starting_structure": "a measured one from the Crystallography Open Database"}, "ground_state": {"method": "r²SCAN", "program": "dft", "energy_above_hull_meV_per_atom": 0, "magnetic_order": "none"}, "run_times": {"this_property": ["r²SCAN relaxation in a fixed cell for the elastic constants, 7 runs (36 atoms, 45 k-points): from 20 s (3 steps) to 48 s (5 steps) on 16 vCPUs (AMD EPYC), summing to 4.1 min."]}}